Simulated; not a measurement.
{"formula": "NpSeF", "space_group": "P-6m2", "property": "magnetic ground state among collinear orders", "method": {"name": "r²SCAN", "program": "dft", "known_error": "On compounds of Ce, Yb and the actinides in our tests, it told rightly whether a magnet has a net moment or is an antiferromagnet in 29 of 41, and gave moments to 30 of 43 that have no magnetic order."}, "notes": ["The moments are spins alone, and a site's is that within a sphere whose radius is about 0.4 of its atom's shortest bond.", "The values with spin–orbit coupling rest on a further run, with no atom moved and the spins started along c. All the others leave it out. A small change in an actinide's spin doesn't show that the coupling matters little.", "A partly filled 5f shell has several states in r²SCAN, and a calculation can end in one that is up to 0.1 eV per atom above the lowest, with another gap and another ranking of the magnetic orders.", "The moments on neptunium are the spins alone, without the orbital moment, which opposes the spin and is usually as large or larger. The real moments on neptunium, and their order, may be quite different, or they may vanish.", "r²SCAN puts the filled 5f levels of neptunium too high and the empty ones too low, so the real gap may be much wider than r²SCAN's.", "The ground state's two gaps alone don't show whether spin–orbit coupling has inverted the bands.", "With spin–orbit coupling a gap in r²SCAN is usually too narrow, unless the bands are inverted, so it needn't be nearer the real one than the gap without."], "caution": "Some of these results are doubtful; see the notes after them.", "structure": {"cell": {"a": 4.148, "c": 4.093}, "sites": [["Np", "1a", 0, 0, 0], ["Se", "1d", "1/3", "2/3", 0.5], ["F", "1e", "2/3", "1/3", 0]], "relaxed_in": "r²SCAN", "starting_structure": "a calculated one from the Alexandria database"}, "values": {"magnetic_order": "antiferromagnetic", "net_moment_μB_per_formula_unit": 0.0, "site_moments_μB": {"Np": [3.44, -3.44]}, "with_spin_orbit": {"sizes_of_spin_moments_μB": {"Np": 3.3}}, "without_it_on_the_same_k_points": {"sizes_of_spin_moments_μB": {"Np": 3.44}}}, "ground_state": {"method": "r²SCAN", "program": "dft", "energy_above_hull_meV_per_atom": 0}, "notes_on_the_results": {"notes": ["By their coarse meshes of k-points, the list's energies can be several meV off.", "Spins are parallel out to 4.09 Å, and opposed in 2/3 of the Np–Np pairs at 4.15 Å and in 2/3 at 5.83 Å. The spins form (110) layers 2.1 Å apart, two up and two down.", "This is the lowest state found from six collinear starts. The list's distances and energies, per Np, are from rougher runs with fewer k-points, on the structure relaxed from parallel spins. With the two compared states relaxed and with the full k-points, this state lies 218 meV per Np below parallel spins. The list leaves out further states, from +14.7 up. In the list, the states at 0, +13.0 and +14.5 are metals.", "Parallel spins stay a metal, where this order has a gap. They may have missed a filling of the orbitals that would give them one too, so the difference between the two may not be a coupling of the spins.", "In its magnetic order, a distortion shifts atoms by up to 0.03 Å, which is averaged out in the structure that is given. Before that averaging, Np has 3 F (1 at 2.37 and 2 at 2.41 Å)."]}}